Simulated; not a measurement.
{"molecule": "Cr(OAc)3", "what": "How tris(acetato)chromium ionises, takes up an electron and breaks into ions, in the gas", "formula": "C6H9CrO6", "ligands": {"OAc": "acetato"}, "about": "Each species is calculated as one molecule in vacuum, in its lowest form found. Molecules are chosen to fill series, and some have never been made.", "series": ["The ions of M(OAc)3, in the gas", "The ions of CrX3, in the gas", "Ions by the loss of OAc from M(OAc)3, in the gas", "Ions by the loss of X from CrX3, in the gas"], "method": {"program": "PySCF 2.15.1, with density fitting. Our own code converges most of its orbitals, by direct minimisation, moves the atoms, and does some of its sums in a faster order.", "structures": "Relaxed in ωB97X-D3(BJ) and def2-TZVP (def2-SVP on C and H past 12 atoms), with core potentials beyond Kr, and with diffuse s and p functions for an anion. Differences of its forces gave the harmonic vibrations. Hirshfeld's charges and spins rest on spherical, spin-restricted Hartree–Fock atoms in their ground configurations, with fractional fillings.", "search": "A neutral's shapes, conformers and spins were searched with the learned potential OrbMol-v2, and then with DFT. Each ion was relaxed in its likely spins, first in def2-SVP, from the neutral's structure, from forms that the potential proposed and, with up to 8 atoms, from stretched and bent ones. It's the lowest form that any start reached, even if its bonds changed. Other isomers weren't searched for, and may lie lower.", "energies": "Differences of single points on those structures, with all electrons and scalar relativity (X2C), in x2c-TZVPPall with diffuse s, p and d functions (on H, x2c-TZVPall with a diffuse s). Each electronic state is the lowest found in ωB97X-D3(BJ), and the other methods start from it. Open shells are unrestricted, and so is a singlet where that was found to lower it. The main method is ωB97M-V, whose VV10 term is added after convergence, and B2GP-PLYP is a double hybrid. Each species has the spin that is lowest in ωB97M-V, unless all three other functionals put another lower. PBE0, and r²SCAN more so, tend to spread a hole or an extra electron too widely, which makes such ions too stable. An anion counts only if it holds its electron, in ωB97M-V and at its own structure, since the energy of one that doesn't depends on the basis.", "shared_terms": "Every method's value includes the same spin–orbit shift, from two-component X2C with Boettger's screening, in a split-valence basis, with 30% exact and 70% non-collinear Slater exchange, whose spin part is scaled where a transition metal's spin would otherwise change. In tests that scaling itself lowered a state by up to 0.14 eV (2% of an ionisation energy), and which states had it isn't recorded. The shift can also miss much of a degenerate level's lowering, which matters most in small radicals of heavy metals. Adiabatic values and thresholds are for 0 K, with the same unscaled zero-point energies. Vertical ones have none. An affinity is positive where the anion lies below the neutral.", "neutrals_whose_search_was_refined_in_PBE0-D3(BJ)_in_dft": ["Cr(OAc)3", "Cr(OAc)2", "OAc"]}, "checks_against_measurements": ["On 24 measured vertical ionisation energies of transition metals' compounds (d⁰ and d¹⁰ halides and oxides, metallocenes and two carbonyls), ωB97M-V is off by a mean of 0.22 eV (2.3%), which passes the limit of 5% that was set beforehand, as do its trends. It had no case like this one, so this counts as unchecked.", "On 23 measured adiabatic ionisation energies of transition metals' compounds (small oxides, carbonyls, Cp compounds and three monofluorides), ωB97M-V is off by a mean of 0.22 eV (2.9%), which passes the limit of 5% that was set beforehand, as do its trends. It had no case like this one, so this counts as unchecked.", "On 36 measured adiabatic electron affinities of transition metals' compounds (mostly oxides and carbonyls, with only two halides), ωB97M-V is off by a mean of 0.20 eV (9.8%), which passes the limit of 12% that was set beforehand, as do its trends. It had no case like this one, so this counts as unchecked.", "On 14 measured vertical detachment energies (two thirds of them of metal halides' closed-shell anions), ωB97M-V is off by a mean of 0.13 eV (2.7%), but that is too few to judge. It gave no value for 1 more. Its mean signed error is -2.0%, and its largest is 0.22 eV. Its differences between related molecules are 17% off, and 5 of the 5 that are clearly not zero have the right sign. The other methods' mean errors are PBE0-D3(BJ) 11.1% on 14, r²SCAN-D4 15.0% on 14, B2GP-PLYP-D3(BJ) 5.4% on 14, CCSD(T) 1.2% on 14.", "On 16 measured thresholds of dissociative ionisation (of halomethanes, three hydrides and three carbonyls), ωB97M-V is off by a mean of 0.25 eV (2.1%), which passes the limit of 3% that was set beforehand, as do its trends. It had no case like this one, so this counts as unchecked.", "Vertical affinities and the other thresholds have no check of their own."], "check_of_the_search": "120 of these molecules, of up to 25 atoms, were drawn at random and calculated again from other starts, with twice the search. Of 63 main-group ones, 59 kept their ionisation energies and adiabatic affinity within 0.05 eV (about 0.5% of an ionisation energy), and in 1 a value changed by over 0.2 eV or only one search found the ion. Of 57 with a transition metal, 54 kept their ionisation energies and adiabatic affinity within 0.05 eV (about 0.5% of an ionisation energy), and in none a value changed by over 0.2 eV or only one search found the ion.", "check_in_a_second_code": "Psi4 1.11 repeated ωB97M-V's single points for 56 small molecules drawn at random, from its own first guess and with no search for the electronic state. Of 99 adiabatic ionisation energies and affinities, 88 agree within 0.02 eV (about 0.2% of an ionisation energy, or 1% of an affinity), and 9 differ by over 0.1 eV. In 8 of those Psi4's total energies are the higher, as they would be if it stopped in a higher state. The median difference is 0.3 meV. ", "ionisation": {"vertical_ionisation_energy": {"eV": {"ωB97M-V": 9.71, "PBE0-D3(BJ)": 9.41, "r²SCAN-D4": 8.88, "B2GP-PLYP-D3(BJ)": 9.37}, "agreement": "They agree on its sign, and span 0.83 eV (9% of ωB97M-V's).", "of_which_eV": {"spin–orbit": 0.0}}, "adiabatic_ionisation_energy": {"eV": {"ωB97M-V": 8.99, "PBE0-D3(BJ)": 8.72, "r²SCAN-D4": 8.25, "B2GP-PLYP-D3(BJ)": 8.68}, "agreement": "They agree on its sign, and span 0.74 eV (8% of ωB97M-V's).", "of_which_eV": {"zero-point": -0.03, "spin–orbit": 0.0}}, "the_ion's_relaxation_from_the_neutral's_structure_in_ωB97M-V_eV": -0.7, "the_orbital_that_is_emptied_in_ωB97M-V": {"percent_on": {"Cr 3d": 77, "O 2p": 18, "beyond the free atoms' filled and partly filled shells": 4}, "rms_radius_Å": 1.1, "without_that_electron_it_is_a": "triplet"}}, "attachment": {"adiabatic_electron_affinity": {"eV": {"ωB97M-V": 1.44, "PBE0-D3(BJ)": 1.39, "r²SCAN-D4": 0.91, "B2GP-PLYP-D3(BJ)": 1.56}, "agreement": "They agree on its sign, and span 0.65 eV (45% of ωB97M-V's).", "of_which_eV": {"zero-point": 0.1, "spin–orbit": 0.0}}, "anion's_vertical_detachment_energy": {"eV": {"ωB97M-V": 3.43, "PBE0-D3(BJ)": 3.24, "r²SCAN-D4": 2.74, "B2GP-PLYP-D3(BJ)": 3.5}, "agreement": "They agree on its sign, and span 0.76 eV (22% of ωB97M-V's).", "of_which_eV": {"spin–orbit": 0.0}}, "the_extra_electron's_orbital_in_the_relaxed_anion_in_ωB97M-V": {"percent_on": {"Cr 3d": 73, "O 2p": 19}, "rms_radius_Å": 1.4, "without_that_electron_it_is_a": "quartet"}, "notes": ["At the neutral's structure, Cr(OAc)3⁻ isn't bound in these calculations, so no vertical affinity is given."]}, "breaking": {"a_threshold_is": "The least energy that an electron has to bring, for two parts at rest in their lowest forms. An ion can appear later than that, since no barrier or rate of breaking is calculated, and attachment happens only at the molecule's resonances, which aren't calculated either. A negative threshold means that the step gives out energy. To break a bond into neutrals or an ion pair, an electron usually has to excite the molecule first, which can take several eV more than the energy given. Only the breaks that are listed were calculated, and another, such as one within a ligand or the loss of H2 or HX, may need less.", "breaks": [{"parts": [{"species": "Cr(OAc)2", "name": "bis(acetato)chromium", "spins": {"Cr(OAc)2": "quintet"}, "notes": ["Its ions weren't calculated here."]}, {"species": "OAc", "name": "the neutral radical of the acetato ligand", "spins": {"OAc": "doublet", "OAc⁺": "singlet", "OAc⁻": "singlet"}, "in_ωB97M-V_eV": {"adiabatic ionisation energy, to OAc⁺ (rearranged)": 7.61, "adiabatic electron affinity": 3.23}, "notes": ["OAc⁺ has 1 stretched or broken C–C bond (2.47 Å) and 1 new C–O contact at a bonding distance (1.56 Å).", "In the search's def2-SVP, the lowest form with the neutral's bonds is a triplet 3.3 eV higher, which may not be a minimum."]}], "thresholds": [{"bond dissociation energy at 0 K": "Cr(OAc)3 → Cr(OAc)2 + OAc", "eV": {"ωB97M-V": 3.62, "PBE0-D3(BJ)": 3.36, "r²SCAN-D4": 3.7, "B2GP-PLYP-D3(BJ)": 3.45}, "agreement": "They agree on its sign, and span 0.34 eV (9% of ωB97M-V's).", "of_which_eV": {"zero-point": -0.16, "spin–orbit": 0.0}}, {"dissociative ionisation": "e⁻ + Cr(OAc)3 → Cr(OAc)2 + OAc⁺ (rearranged) + 2 e⁻", "eV": {"ωB97M-V": 11.23, "PBE0-D3(BJ)": 11.23, "r²SCAN-D4": 11.71, "B2GP-PLYP-D3(BJ)": 11.07}, "agreement": "They agree on its sign, and span 0.64 eV (6% of ωB97M-V's).", "of_which_eV": {"zero-point": -0.07, "spin–orbit": 0.0}, "dissociation_energy_of_Cr(OAc)3⁺_into_these_in_ωB97M-V_eV": 2.24}, {"dissociative attachment": "e⁻ + Cr(OAc)3 → Cr(OAc)2 + OAc⁻", "eV": {"ωB97M-V": 0.39, "PBE0-D3(BJ)": 0.34, "r²SCAN-D4": 0.83, "B2GP-PLYP-D3(BJ)": 0.29}, "agreement": "They agree on its sign, and span 0.54 eV (138% of ωB97M-V's).", "of_which_eV": {"zero-point": -0.13, "spin–orbit": 0.0}, "dissociation_energy_of_Cr(OAc)3⁻_into_these_in_ωB97M-V_eV": 1.83}]}], "notes": ["Some or all of the channels that give an ion of Cr(OAc)2 are missing here, and they may need much less than those given."]}, "structures": [{"species": "Cr(OAc)3", "spin": "quartet", "⟨S²⟩_in_ωB97M-V": 3.77, "in_ωB97X-D3(BJ)": {"parts": [{"part": "Cr", "count": 1, "Hirshfeld_charge_e": 0.65, "Hirshfeld_spin": 2.82}, {"part": "OAc", "count": 3, "distances_Å": {"Cr–O": [2.0, 2.0]}, "Hirshfeld_charge_e": -0.21, "Hirshfeld_spin": 0.06}], "angles_degrees": {"O–Cr–O": [66, 93, 94, 101, 102, 162]}, "zero_point_energy_eV": 4.27, "atoms_Å": "Cr 0.000 0.000 0.000; O -0.114 1.967 -0.342; C -1.107 2.019 0.456; C -1.843 3.298 0.709; O -1.462 0.924 1.004; H -1.162 4.153 0.610; H -2.632 3.392 -0.054; H -2.315 3.277 1.699; O -0.934 -0.476 -1.703; C 0.200 -0.754 -2.215; C 0.322 -1.279 -3.611; O 1.222 -0.594 -1.469; H -0.487 -0.883 -4.238; H 0.226 -2.376 -3.571; H 1.306 -1.029 -4.028; O 0.060 -1.773 0.924; C 0.903 -1.284 1.746; C 1.513 -2.116 2.831; O 1.225 -0.061 1.581; H 2.422 -2.588 2.425; H 0.818 -2.908 3.138; H 1.799 -1.484 3.681"}}, {"species": "Cr(OAc)3⁺", "spin": "triplet", "⟨S²⟩_in_ωB97M-V": 2.06, "spins_relaxed": ["singlet", "triplet", "quintet"], "starts_relaxed": {"by the learned potential": 36, "by DFT": 4}, "in_ωB97X-D3(BJ)": {"parts": [{"part": "Cr", "count": 1, "Hirshfeld_charge_e": 0.8, "Hirshfeld_spin": 2.03}, {"part": "OAc", "count": 2, "distances_Å": {"Cr–O": [1.853, 2.002]}, "Hirshfeld_charge_e": 0.07, "Hirshfeld_spin": -0.04}, {"part": "OAc", "count": 1, "distances_Å": {"Cr–O": [1.911, 1.916]}, "Hirshfeld_charge_e": 0.05, "Hirshfeld_spin": 0.04}], "angles_degrees": {"O–Cr–O": [67, 68, 88, 97, 99, 103, 108, 109, 141, 164]}, "zero_point_energy_eV": 4.242, "atoms_Å": "Cr 0.000 0.000 0.000; O 0.042 1.975 -0.326; C -1.080 2.046 0.242; C -1.846 3.282 0.513; O -1.534 0.865 0.577; H -1.259 4.163 0.225; H -2.786 3.242 -0.060; H -2.109 3.318 1.581; O -1.016 -0.559 -1.631; C 0.082 -0.589 -2.248; C 0.284 -0.993 -3.656; O 1.076 -0.192 -1.493; H -0.638 -1.424 -4.064; H 1.118 -1.708 -3.717; H 0.570 -0.097 -4.231; O 0.068 -1.723 0.823; C 0.855 -1.242 1.726; C 1.380 -2.042 2.852; O 1.110 0.011 1.562; H 1.535 -3.082 2.536; H 0.611 -2.036 3.643; H 2.299 -1.589 3.247"}}, {"species": "Cr(OAc)3⁻", "spin": "quintet", "⟨S²⟩_in_ωB97M-V": 6.01, "spins_relaxed": ["singlet", "triplet", "quintet"], "starts_relaxed": {"by the learned potential": 36, "by DFT": 5}, "in_ωB97X-D3(BJ)": {"parts": [{"part": "Cr", "count": 1, "Hirshfeld_charge_e": 0.51, "Hirshfeld_spin": 3.73}, {"part": "OAc", "count": 2, "distances_Å": {"Cr–O": [2.033, 2.638]}, "Hirshfeld_charge_e": -0.54, "Hirshfeld_spin": 0.09}, {"part": "OAc", "count": 1, "distances_Å": {"Cr–O": [2.128, 2.129]}, "Hirshfeld_charge_e": -0.44, "Hirshfeld_spin": 0.09}], "angles_degrees": {"O–Cr–O": [55, 62, 95, 96, 98, 101, 118, 142, 162, 163]}, "zero_point_energy_eV": 4.174, "atoms_Å": "Cr 0.000 0.000 0.000; O -0.016 2.638 0.032; C -1.025 2.348 0.698; C -1.906 3.442 1.289; O -1.400 1.143 0.932; H -1.501 4.437 1.057; H -2.925 3.349 0.881; H -1.974 3.309 2.379; O -0.834 -0.174 -1.952; C 0.214 -0.786 -2.315; C 0.325 -1.317 -3.729; O 1.158 -0.981 -1.493; H -0.263 -0.696 -4.419; H -0.084 -2.340 -3.747; H 1.378 -1.360 -4.041; O -0.142 -2.104 1.581; C 0.755 -1.424 2.108; C 1.451 -1.906 3.375; O 1.154 -0.295 1.648; H 2.539 -1.935 3.211; H 1.087 -2.900 3.668; H 1.260 -1.187 4.188"}}], "run_times": ["ωB97X-D3(BJ) relaxations of a neutral species, with its vibrations, and its single points in four functionals and with spin–orbit coupling, and its ions at that structure, its Hartree–Fock orbitals and its dipole in small fields, in PySCF (22 atoms): 3,881 s on 16 vCPUs (AMD EPYC).", "search over the ions' shapes, conformers and spins, with the learned potential OrbMol-v2, 2 runs (7 to 22 atoms): 53 to 147 s each on 4 vCPUs (AMD EPYC).", "ωB97X-D3(BJ) relaxations of a cation, with its vibrations, and its single points in four functionals and with spin–orbit coupling, in PySCF (22 atoms): 4,853 s on 16 vCPUs (AMD EPYC).", "ωB97X-D3(BJ) relaxations of an anion, with its vibrations, and its single points in four functionals and with spin–orbit coupling, in PySCF (22 atoms): 3,767 s on 16 vCPUs (AMD EPYC).", "ωB97X-D3(BJ) relaxations of a neutral species, with its vibrations, and its single points in four functionals and with spin–orbit coupling, in PySCF (15 atoms): 787 s on 8 vCPUs (AMD EPYC).", "ωB97X-D3(BJ) relaxations of a neutral species, with its vibrations, and its single points in four functionals and with spin–orbit coupling, and its ions at that structure, its Hartree–Fock orbitals and its dipole in small fields, in PySCF (7 atoms): 346 s on 4 vCPUs (AMD EPYC).", "ωB97X-D3(BJ) relaxations of a cation, with its vibrations, and its single points in four functionals and with spin–orbit coupling, in PySCF (7 atoms): 206 s on 4 vCPUs (AMD EPYC).", "ωB97X-D3(BJ) relaxations of an anion, with its vibrations, and its single points in four functionals and with spin–orbit coupling, in PySCF (7 atoms): 265 s on 4 vCPUs (AMD EPYC)."]}